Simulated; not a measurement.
{"formula": "CuZnPdF6", "space_group": "P-31c", "property": "band gap and magnetic moments under pressure", "method": {"name": "r²SCAN, from cells of slightly less and more volume with the shape and atoms relaxed, at 0 K", "program": "dft", "known_error": "In our tests of r²SCAN on nine mostly stiff crystals without moments, the gap's dE/d ln V was on average 1.0 eV from the measured one and its dE/dP 7 meV per GPa, though a soft crystal's error per GPa can be many times that, and those tests say nothing of a magnet's slopes."}, "notes": ["The remaining notes are on the crystal's structure and ground state.", "r²SCAN can choose the wrong magnetic order, or give one to a crystal that really has none."], "caution": "Some of these results are doubtful; see the notes after them.", "structure": {"cell": {"a": 5.237, "c": 9.222}, "sites": [["Cu", "2c", "1/3", "2/3", 0.25], ["Zn", "2d", "2/3", "1/3", 0.25], ["Pd", "2b", 0, 0, 0], ["F", "12i", 0.002, 0.3471, 0.1334]], "relaxed_in": "r²SCAN", "starting_structure": "a calculated one from the Alexandria database"}, "values": {"gap_slope_with_pressure_meV_per_GPa": -17.6, "gap_slope_with_log_volume_eV": 1.66, "least_direct_gap_slope_with_log_volume_eV": 1.63, "log_moment_slope_with_log_volume": 0.07, "hydrostatic_bulk_modulus_GPa": 94.6}, "ground_state": {"method": "r²SCAN", "program": "dft", "energy_above_hull_meV_per_atom": 34, "band_gap_eV": 0.69, "magnetic_order": "ferrimagnetic", "kind_of_order_is_decided_in_this_method": false}, "notes_on_the_results": {"notes": ["With 2% less and more volume (steps of 0.02 in ln V), and the shape and atoms relaxed, in the same magnetic order, the pressure changes by +1.97 and −1.82 GPa, which is a bulk modulus of 94.6 GPa. Each 1% of volume changes a by 0.16% and c by 0.68%.", "The r²SCAN gap changes by −33 meV when squeezed and by +34 meV when stretched, so dE/d ln V is 1.66 eV and dE/dP is −17.6 meV per GPa.", "The least direct gap changes by −32 meV when squeezed and by +33 meV when stretched, so its dE/d ln V is 1.63 eV and its dE/dP is −17.3 meV per GPa.", "The integral of the spin density's size, which is 0.31 μB per atom, changes by −0.14% when squeezed and by +0.13% when stretched, so d ln m/d ln V is 0.07. The net moment doesn't change.", "Its elastic constants didn't settle whether the structure is mechanically stable, and these results are for it with its symmetry kept.", "The remaining notes are on the crystal's structure and ground state.", "The magnetic order is undecided, since the lowest states are too close to rank with confidence.", "A distortion to a lower symmetry strains the crystal by up to 2.9% and shifts atoms by up to 0.07 Å, which is averaged out in the structure that is given.", "Without a U, the gap in r²SCAN of a compound with moments on an open d shell can be several times too narrow."]}, "run_times": {"this_property": ["r²SCAN relaxation in a fixed cell, 7 runs (18 atoms, 160 k-points, spin-polarised): from 20 s (1 step) to 52 s (6 steps) on 16 vCPUs (AMD EPYC), summing to 4.1 min.", "r²SCAN single point with band energies, 3 runs (18 atoms, 160 k-points, spin-polarised): from 18 s (bands at 58 k-points) to 24 s (bands at 47 k-points) on 16 vCPUs (AMD EPYC), summing to 65 s.", "Together these used 83 vCPU-minutes."]}}